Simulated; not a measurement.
{"step": "cyclo[CCCH2CH2CCHCHCH2]* → cyclo[CCCH2CHCCHCHCH2]* + H*", "face": "Rh(211)", "about": "Part of a network of reactions for the thermal atomic layer deposition of Rh on itself. The slab was cut from the crystal at rev-vdW-DF2's lattice (a = 3.811 Å), and is 8.4 Å thick, with its lowest 50% of atoms held. It has (111) terraces three atoms wide, between (100) steps. In rev-vdW-DF2's tests of this slab with Cl, CO and an adatom, a finer k-mesh than the energies' moved an energy of adsorption by up to 0.02 eV (1.3%), a wider cell (where the site was the same) by 0.006 eV (0.4%), and more held layers by 0.03 eV (1.7%), where the percentages are of those energies' mean size. The clean slab has no moment in rev-vdW-DF2, but r²SCAN+rVV10 has a magnetic state that is 2 meV an atom lower, which isn't used.", "method": "Plane-wave PAW DFT in our DFT code. rev-vdW-DF2 made the structures and vibrations, from starts that learned potentials proposed, and r²SCAN+rVV10, optB88-vdW and RPBE are single points on those structures. optB88-vdW is close kin to rev-vdW-DF2, so their agreement shows little, and RPBE has no dispersion, so it binds large fragments too weakly. A star marks what is adsorbed. Each fragment is alone in its cell on a clean face, where a film that grows is crowded and rough. Energies are electronic, with no zero-point energy unless they say so. The slab is Rh72, with its lowest 36 atoms held, in a cell of 1.07 nm² by 25 Å, with a dipole correction. Its k-mesh is 2×2 shifted for structures and 3×3 for energies, which are extrapolated from a Gaussian smearing of 0.2 eV. Each energy had a search for lower electronic states. rev-vdW-DF2's also tested for a magnet, and the other methods have spin only where it found one. Wavenumbers are with the slab held still, so by the reduced mass the stretch of a bond to one of its atoms is too low, by up to about half where that atom is much the lighter. Reactants and products are each at their lowest found, and apart, from runs that aren't among those timed here. Atoms count as bonded within 1.22 times the sum of their covalent radii plus 0.1 Å, and hollows of different stacking aren't told apart.", "search": "The learned potential PET-MAD began 18 scans and 40 guesses with the bonds half made, and refined the lowest, which it also tried at 24 other places. Another learned potential climbed from 32 copies of the lowest tops. DFT tried 1 of the lowest paths, and a lower one may exist. Moves between sites and conformers are taken to be faster than the step. One calculator jumped between all these structures, which is the likely cause of any warning on its trajectory's energy.", "known_errors": ["Against 15 barriers of small molecules on Ru, Rh, Ir and NiAl, derived from measurements (three are those of functionals that match molecular beams, one of them RPBE), the mean absolute error was 0.41 eV (46% of the mean size) in rev-vdW-DF2, 0.50 (55%) in r²SCAN+rVV10, 0.35 (39%) in optB88-vdW and 0.16 (18%) in RPBE. On average rev-vdW-DF2 put the 7 from the gas 0.56 eV (77%) too low, the 5 splittings on the surface 0.29 eV (31%) too low and the 3 recombinations 0.28 eV (22%) too high. In rev-vdW-DF2, 29 differences between them of over 0.2 eV (0.87 on average) were 58% off, and 86% had the right sign. So rev-vdW-DF2 missed our pass mark (0.2 eV and 25%, with differences under 50% off and 85% right in sign). RPBE met it. Trends between faces are barely tested. No measured case had a halogen, a precursor or a large ligand, or was on Mo or a silicide.", "A random 162 steps were searched again on PET-MAD alone, about three times as hard and from another seed. In rev-vdW-DF2 its top was over 0.1 eV lower (about 14% of a typical barrier) in 24, and that much higher in 11. Only 10 of the lower ones were converged saddles that lead to the products, and those were at most 0.5 eV lower.", "As a test of the program alone, VASP made r²SCAN+rVV10 single points on the same structures for 1099 steps of smaller fragments without spin. Its barriers differed from our DFT code's by a mean 0.004 eV (0.6% of their mean size), and by at most 0.03."], "outcome": "The top is a saddle that was converged on DFT's forces, with a negative curvature along its mode. DFT relaxations from its two sides gave the structures before and after it. Those could stop at 0.05 eV/Å, so either may be a shelf and no true minimum.", "top_above_the_reactants_eV": {"rev-vdW-DF2": 0.61, "r²SCAN+rVV10": 0.63, "optB88-vdW": 0.69, "RPBE": 0.71, "range": "0.10 eV, 15% of their mean size (0.08 eV without RPBE)"}, "reaction_energy_eV": {"rev-vdW-DF2": -0.13, "r²SCAN+rVV10": -0.19, "optB88-vdW": -0.06, "RPBE": -0.01, "range": "0.18 eV, of values near zero (0.13 eV without RPBE)", "signs": "too near zero to tell"}, "rates": {"about": "By transition-state theory, at kT/h over the highest in free energy of the top and the two sides, with no tunnelling, diffusion or count of equivalent paths. Where two fragments meet, a constant is per site, and is to be multiplied by both coverages. The adsorbate's atoms vibrate harmonically on a rigid slab, with imaginary modes and those under 50 cm⁻¹ raised to that, which understates the entropy of what is loosely bound.", "°C": [200, 300, 400], "forward": {"rev-vdW-DF2_zero_point_change_to_the_top_eV": -0.14, "rev-vdW-DF2_prefactor_over_the_top_at_300_°C_per_s": "6.5e+12", "log10_rate_constant_per_s": {"rev-vdW-DF2": [7.7, 8.7, 9.3], "r²SCAN+rVV10": [7.5, 8.5, 9.2], "optB88-vdW": [6.9, 8.0, 8.8], "RPBE": [6.7, 7.8, 8.6], "range": [1.0, 0.9, 0.7], "range_without_RPBE": [0.8, 0.7, 0.5]}}, "backward": {"rev-vdW-DF2_zero_point_change_to_the_top_eV": 0.02, "rev-vdW-DF2_prefactor_over_the_top_at_300_°C_per_s": "7.2e+12", "log10_rate_constant_per_s": {"rev-vdW-DF2": [4.7, 6.2, 7.2], "r²SCAN+rVV10": [3.8, 5.4, 6.6], "optB88-vdW": [4.6, 6.1, 7.1], "RPBE": [5.0, 6.4, 7.4], "range": [1.2, 1.0, 0.8], "range_without_RPBE": [0.9, 0.8, 0.6]}}}, "in_rev-vdW-DF2": {"apart": {"cyclo[CCCH2CH2CCHCHCH2]*": "C to 2 Rh (×3); C to 1 Rh (×2)", "cyclo[CCCH2CHCCHCHCH2]*": "C to 2 Rh (×4); H to 1 Rh; C to 1 Rh (×2)", "H*": "H to 2 Rh"}, "along_the_path": {"before": {"eV_against_the_top_on_the_structures_mesh": -0.61, "parting_C6–H7_Å": 1.11, "bonded": "C to 2 Rh (×3); C to 1 Rh (×2)"}, "top": {"eV_against_the_top_on_the_structures_mesh": 0.0, "parting_C6–H7_Å": 1.59, "bonded": "C to 2 Rh (×3); C to 1 Rh (×3); H to 1 Rh"}, "after": {"eV_against_the_top_on_the_structures_mesh": -0.64, "parting_C6–H7_Å": 2.8, "bonded": "C to 2 Rh (×3); C to 1 Rh (×3); H to 3 Rh"}}, "at_the_top": {"bonds_to_the_slab_Å": {"C1–Rh(s)": [2.06, 2.1], "C2–Rh(s)": [2.09, 2.09], "C6–Rh(s)": [2.29], "H7–Rh(s)": [1.59], "C9–Rh(s)": [2.01, 2.08], "C10–Rh(s)": [2.16], "C12–Rh(s)": [2.19]}, "own_bonds_Å": {"C1–C2": 1.44, "C2–C3": 1.52, "C3–C6": 1.54, "C6–C9": 1.49, "C9–C10": 1.48, "C10–C12": 1.49, "C1–C14": 1.52, "C12–C14": 1.54}, "bader_charge_e": -0.57, "bader_charges_e": {"C1": -0.2, "C2": -0.2, "C3": 0.05, "C6": -0.04, "C9": -0.21, "C10": -0.1, "C12": -0.08, "C14": 0.05}, "work_function_eV": {"clean": 5.15, "with_it": 4.37}, "d_band_centre_of_the_bonded_atoms_when_clean_eV": -1.75, "largest_move_of_a_slab_atom_Å": 0.23, "wavenumbers_cm-1": "827i 166 187 193 255 298 300 338 357 363 396 431 444 487 555 604 632 657 692 778 819 837 888 898 946 975 1006 1057 1073 1126 1135 1168 1173 1188 1240 1267 1288 1313 1386 1412 1999 2829 2851 2879 2908 2931 2944 2965", "structure_Å": "C1 0.00 0.00 0.60; C2 -1.15 0.87 0.63; C3 -1.34 1.87 1.75; H4 -1.01 1.43 2.71; H5 -2.41 2.11 1.86; C6 -0.58 3.19 1.54; H7 -1.71 4.16 0.98; H8 -0.68 3.83 2.43; C9 0.84 3.15 1.08; C10 2.06 2.46 1.55; H11 2.67 2.97 2.34; C12 2.25 0.98 1.47; H13 3.11 0.67 2.09; C14 1.09 0.00 1.67; H15 1.53 -1.01 1.71; H16 0.63 0.19 2.67; Rh(s) 0.67 -0.15 -1.34; Rh(s) -0.75 -1.87 0.01; Rh(s) -1.44 1.54 -1.32; Rh(s) -2.83 -0.20 0.01; Rh(s) -1.13 4.09 -0.50; Rh(s) 1.00 2.44 -0.79; Rh(s) 1.31 4.89 0.06; Rh(s) 3.44 3.19 0.05; Rh(s) 3.08 0.67 -0.54"}}, "run_times": ["a search for a fragment's poses with the learned potential PET-MAD (88 atoms): 673 s on 16 vCPUs (AMD EPYC).", "a search for a step's saddles with the learned potential PET-MAD (88 atoms): 1,159 s on 16 vCPUs (AMD EPYC).", "rev-vdW-DF2 search for a saddle and its ends in our DFT code, with the learned potential PET-MAD choosing the steps (88 atoms): 1,857 s on 16 vCPUs (Intel Xeon).", "rev-vdW-DF2 relaxation of a slab in our DFT code (72 atoms): 34 s on 16 vCPUs (AMD EPYC).", "rev-vdW-DF2 single point on a slab in our DFT code, with a search for lower electronic states, 3 runs (72 to 88 atoms): 25 to 363 s each on 16 vCPUs (AMD EPYC).", "r²SCAN+rVV10 single point on a slab in our DFT code, with a search for lower electronic states, 2 runs (72 to 88 atoms): 122 to 343 s each on 16 vCPUs (AMD EPYC).", "optB88-vdW single point on a slab in our DFT code, with a search for lower electronic states, 2 runs (72 to 88 atoms): 38 to 127 s each on 16 vCPUs (AMD EPYC, Intel Xeon).", "RPBE single point on a slab in our DFT code, with a search for lower electronic states, 2 runs (72 to 88 atoms): 29 to 53 s each on 16 vCPUs (AMD EPYC).", "searches for saddles and their ends with a learned potential, and not DFT (88 atoms): 24 s on one shared H100.", "rev-vdW-DF2 force constants of an adsorbate by finite differences in our DFT code, 3 runs (88 atoms): 606 to 932 s each on 16 vCPUs (AMD EPYC, Intel Xeon)."]}